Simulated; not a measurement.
{"formula": "SrPdBi2", "space_group": "P4/nmm", "property": "optical response and colour of a metal", "method": {"name": "r²SCAN+rVV10", "program": "dft", "known_error": "In our tests on 21 metals, its reflectance near 633 nm missed the measured one by 4 percentage points in the median, but by 19 to 28 in copper, TiN and AuAl₂, and in an earlier test by 38 in VN."}, "notes": ["The spectrum is that of independent particles, without local fields or spin–orbit coupling. The free electrons' damping isn't calculated, but taken as 0.1 eV. The transitions between bands are smeared by 0.1 eV, and their lifetimes, which would smooth peaks and dips, are left out.", "A reflectance is a flat surface's at normal incidence, and the colour is that of its mirror reflection in daylight. They and ε are means over polarisations. The film is free-standing and has that mean ε, and the sunlight is AM1.5G. The sphere is far smaller than the wavelength, and a value for a range is a mean over photon energy. The dip is the lowest clear local minimum from 390 to 750 nm, and its place is only rough.", "The lowest plasmon is taken as the first energy at which ε₁ rises through zero with an ε₂ under 2, or under 5 if that zero is sharp. The strongest peak of energy loss can lie far higher."], "structure": {"origin_choice": 2, "cell": {"a": 4.683, "c": 10.279}, "sites": [["Sr", "2c", 0.25, 0.25, 0.2428], ["Pd", "2a", 0.75, 0.25, 0], ["Bi", "2b", 0.75, 0.25, 0.5], ["Bi", "2c", 0.25, 0.25, 0.8583]], "relaxed_in": "r²SCAN+rVV10", "starting_structure": "a calculated one from the Alexandria database"}, "values": {"unscreened_plasma_energy_of_free_electrons_eV": 5.04, "least_unscreened_plasma_energy_over_polarisations_eV": 1.82, "polarisation_of_plasmon_and_onset": "across c", "lowest_plasmon_eV": 2.68, "interband_onset_eV": null, "width_of_clear_window_above_plasmon_eV": 0.0, "reflectance_percent": {"450 nm": 26, "550 nm": 58, "633 nm": 67, "650 nm": 67}, "permittivity_at_633_nm": {"ε1": -7.4, "ε2": 7.3}, "dip_in_reflectance": {"wavelength_nm": 450, "reflectance_percent": 25}, "interband_ε2": {"0.5 eV": 72, "0.75 eV": 44, "1 eV": 17, "1.25 eV": 14, "1.5 eV": 9.1, "2 eV": 6.6, "3 eV": 7.3, "5 eV": 6.7}, "plasmonic_quality_−ε1/ε2_at_633_nm": 1.0, "colour_CIELAB": {"L*": 81, "a*": -2, "b*": 32, "C*": 32}, "sunlight_absorbed_by_an_opaque_piece_percent": 35, "daylight_through_a_10_nm_film_percent": 54, "width_of_hyperbolic_range_eV": 0.0, "absorption_of_a_small_sphere_in_water_um2_per_um3": {"400 to 700 nm": 32, "700 to 1350 nm": 5.4}, "mean_interband_ε2_from_800_to_2500_nm": 27}, "ground_state": {"method": "r²SCAN+rVV10", "program": "dft", "energy_above_hull_meV_per_atom": 32, "magnetic_order": "none"}, "notes_on_the_results": {"notes": ["The free electrons' plasma energy is 5.04 eV (6.0 across c and 1.8 along c). The plasmon is given for light polarised across c, where the crystal conducts best. With the transitions between bands, the lowest plasmon lies at 2.68 eV, where that polarisation's ε₁ rises through zero and ε₂, with the free electrons' part, is 4.1. With such a loss a zero counts only if its width is under a fifth of its energy, and this one's width is 0.52 eV. By axis, the lowest plasmons are: 2.68 eV across c and none under 8 eV (a zero at 0.20 eV is too damped) along c.", "Up to 8 eV, the mean ε₂ of the transitions between bands has local peaks of 7.4 at 3.1 eV and 5.5 at 7.1 eV. For light polarised across c, the ε₂ of the transitions between bands is already over 1 at 0.3 eV, the lowest energy that is looked at, so no onset is given. It is over 1 at the plasmon, so no clear window, in which it would stay under 1, opens there.", "At 633 nm, by axis, ε is −11 + 5.4i across c and −0.32 + 11i along c. Depending on the polarisation, it reflects 79% across c and 44% along c, a contrast of 34 points by the unrounded values.", "Between 0.5 and 5 eV, a small sphere of it in water absorbs with its most prominent peak at 2.47 eV, where its cross-section for each volume is 58 μm² per μm³ and ε is −3.0 + 3.7i for the polarisation that absorbs most. The sphere's plasmon needs ε₁ near −3.5 and a small ε₂.", "From 3.08 eV to 4.26 eV, ε₁ is negative for one polarisation and positive for another, and that is the widest of several such stretches. But to count as hyperbolic it has to be larger in size than ε₂ in both, and no such range is 0.05 eV wide. Within that stretch it comes nearest at 3.64 eV, where ε is −2.0 + 6.4i across c and 6.6 + 6.8i along c."]}, "run_times": {"this_property": ["r²SCAN+rVV10 single point with independent-particle optics (8 atoms, 294 k-points, 147-point k-mesh for the optics, 142 bands, k·p interpolation between the k-points): 77 s on 4 vCPUs (AMD EPYC)."]}}